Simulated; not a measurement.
{"formula": "NaSrNb2O6F", "space_group": "I-4m2", "property": "orbital make-up of the electronic states", "method": {"name": "r²SCAN, with Löwdin's projections of the states", "program": "our DFT code", "known_error": "In our tests on 61 crystals, our DFT code and VASP agreed within 0.05 eV on a centre and 1 point on a share nine times in ten, but another choice of orbitals often changes a share by 10 to 60% of itself, and typically moves a centre by 0.1 eV, or by 0.3 for an early metal's d and 0.7 for a metal's p."}, "notes": ["Our DFT code projects the states on free atoms' orbitals, made orthogonal by Löwdin's method, and our own script averages over energy, so counts and shares are approximate.", "A shell's centre is the mean energy of the middle 80% of its filled states, over all its element's atoms, and its marks are the means around their 10% and 90% points. Its count includes its share of the bonds, so a formally empty shell has one too.", "What a shell has below the lowest energy that is counted, as in the 2s bands of N, O and F, is left out, so its count can be short.", "Energies are from the valence-band top, and states are counted down to −12 eV. A shell may have gaps between its marks, so its centre is a mean and needn't be a level. Weight in a distant band can pull a mark far out, and the centre too.", "The shares of the highest filled and the lowest empty state are means over any states that are degenerate with them. Those within 0.3 eV can differ, since a flatter band nearby can outweigh that state.", "The rest of the states lies in shells that aren't named, such as most elements' outer s, or in no orbital, as between the atoms. Most metals' empty p shells aren't projected on, so their neighbours' counts and shares take in part of that weight.", "The empty d shell of Sr is projected on for the shares, and not for the counts.", "The d shell of Sr is wide enough to take in part of the neighbours' states, so its weight in the filled states can be too high.", "The remaining notes are on the crystal's structure and ground state.", "The gap in r²SCAN is typically 20 to 30% too narrow, by our tests."], "structure": {"cell": {"a": 3.845, "c": 21.86}, "sites": [["Na", "2a", 0, 0, 0], ["Sr", "2c", 0, 0.5, 0.25], ["Nb", "4f", 0, 0.5, 0.6401], ["O", "4e", 0, 0, 0.1627], ["O", "4e", 0, 0, 0.3363], ["O", "4f", 0, 0.5, 0.5593], ["F", "2d", 0, 0.5, 0.75]], "relaxed_in": "r²SCAN", "starting_structure": "a calculated one from the Alexandria database"}, "values": {"filled_shells": {"Nb 4d": {"electrons_per_atom": 2.5, "centre_eV": -3.79, "lower_mark_eV": -5.1, "upper_mark_eV": -2.3}, "O 2p": {"electrons_per_atom": 4.9, "centre_eV": -2.39, "lower_mark_eV": -4.6, "upper_mark_eV": -1.1}, "F 2p": {"electrons_per_atom": 5.7, "centre_eV": -4.14, "lower_mark_eV": -5.3, "upper_mark_eV": -2.4}}, "shares_within_0.3_eV_of_the_valence_band_top_percent": {"O 2p": 98, "Sr 4d": 1, "the rest": 1}, "shares_within_0.3_eV_of_the_conduction_band_bottom_percent": {"Nb 4d": 95, "O 2p": 4, "Sr 4d": 1, "the rest": 1}, "shares_of_the_highest_filled_state_percent": {"O 2p": 100}, "shares_of_the_lowest_empty_state_percent": {"Nb 4d": 99, "Sr 4d": 1}}, "ground_state": {"method": "r²SCAN", "program": "our DFT code", "energy_above_hull_meV_per_atom": 16, "magnetic_order": "none"}, "run_times": {"this_property": ["Our DFT code, r²SCAN single point with density of states, 2 runs (11 atoms, 7×7×7 k-mesh, 15×15×15 k-mesh for the density of states): 52 to 58 s each on 16 vCPUs (Intel Xeon).", "Of these, the runs added for the analysis of the shells (methods run: r²SCAN) used 15 vCPU-minutes.", "Of these, the runs added for the analysis of the band edges (methods run: r²SCAN) used 14 vCPU-minutes.", "A calculation may also rest on runs that weren't added for it."]}}